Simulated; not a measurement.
{"formula": "TaI2Cl2", "space_group": "Immm", "property": "point defect", "of": {"defect": "Cl vacancy"}, "method": {"name": "r²SCAN+rVV10 supercell at one k-point, searched from several starting structures in PBEsol, corrected for its size, and set against HSE06's band edges", "program": "VASP 6.6.1, with our DFT code for the band edges and the permittivity, and pydefect 0.10.1 for the correction", "known_error": "Seven anion vacancies' levels were 0.6 eV from measured ones on average; formation energies were 0.5 eV off for Schottky and Frenkel pairs, nearly all in halides, and a like calculation of neutral oxygen vacancies was 0.8 eV off."}, "notes": ["Charges from +3 to −1 were calculated, in a supercell of 50 atoms whose images lie 11.1 Å apart. There, at one mean-value k-point, away from Γ, VASP relaxed seven defect structures with PBEsol, and then, with r²SCAN+rVV10, the best at each charge that the defect held. A relaxation stops, often at its first step in the second functional, once it is predicted to gain under 4 meV more in the first or 8 meV in the second, and that gain is counted. One that runs out of steps may have up to 50 meV left. The size correction (after Kumagai and Oba) uses a static permittivity of 5.5 to 11.0 by axis.", "The remaining notes are on the crystal's structure and ground state.", "The gap of a halide in r²SCAN+rVV10 is typically 25 to 35% too narrow, by our tests."], "caution": "Some of these results are doubtful; see the notes after them.", "values": {"host_band_gap_eV": 2.0, "stable_charges": [1, 0], "transition_levels": [{"charges": "+1/0", "above_valence_band_eV": 1.37, "below_conduction_band_eV": 0.63}], "formation_energy_with_fermi_level_at_valence_band_top_eV": {"+1": -0.08, "0": 1.29}, "formation_energy_with_fermi_level_in_mid_gap_eV": 0.92, "growth_for_these_energies": {"chemical_potentials_from_elements_at_0_K_eV": {"Cl": -1.89}, "in_equilibrium_with": ["solid TaI₅ from the Materials Project", "solid Ta₃ICl₆ (structure by analogy)"]}, "opposite_growth": {"chemical_potentials_from_elements_at_0_K_eV": {"Cl": -1.87}, "in_equilibrium_with": ["solid Ta₂Cl₅ from the Materials Project", "solid Ta₃ICl₆ (structure by analogy)"], "adds_to_formation_energy_eV": 0.01}, "unpaired_electrons": {"+1": 0, "0": 1}, "capture_of_a_carrier": {"charge_before": 0, "captures": "hole", "zero_phonon_line_eV": 1.37, "relaxation_energy_eV": 0.29, "mean_phonon_energy_meV": 25, "huang_rhys_factor": 11.6, "classical_barrier_to_nonradiative_capture_eV": 0.98, "emission_peak_if_radiative_eV": 1.07, "emission_width_at_300_K_eV": 0.3}}, "structure": {"cell": {"a": 7.503, "b": 8.182, "c": 9.816}, "sites": [["Ta", "4e", 0.208, 0, 0], ["I", "4i", 0, 0, 0.231], ["I", "4j", 0.5, 0, 0.1936], ["Cl", "8n", 0.23, 0.2826, 0]], "relaxed_in": "r²SCAN+rVV10", "starting_structure": "a calculated one from the Materials Project"}, "ground_state": {"method": "r²SCAN+rVV10", "program": "our DFT code", "energy_above_hull_meV_per_atom": 0, "magnetic_order": "none"}, "notes_on_the_results": {"notes": ["Aligned by the mean electrostatic potential, HSE06's valence-band top lies 0.38 eV below r²SCAN+rVV10's, and its conduction-band bottom 0.27 eV above r²SCAN+rVV10's, whose gap is 1.35 eV with the supercell's settings. These values leave out spin–orbit coupling, which narrows the ground state's gap by 0.06 eV. Unless it is said below, a deep level stays put while those edges move, so its depth changes by that edge's shift.", "At a charge of +1, its nearest Ta (at first 2.32 Å away) moves about 0.45 Å outwards. At a charge of 0, with one unpaired electron and 59% of the atoms' spin on one Ta, its nearest Ta (at first 2.32 Å away) moves about 0.35 Å outwards.", "By these energies the crystal can't form from Cl₂ and I₂ at 1000 K and 1 bar (−1.20 eV for Cl and −1.06 eV for I), so the growth that needs the least of those gases is taken, whether or not it is the best.", "At a charge of 0 the defect can capture a hole from the valence-band top, which frees 1.37 eV. The atoms then move, by 3.0 amu^½ Å in mass-weighted distance, and give 0.29 eV to phonons, so the emission peaks at 1.07 eV. Of that relaxation, 0.08 eV is the correction for the cell's size, mostly for the ions' polarisation beyond it. The motion and its forces are only those within the cell. By the forces that set off that motion, the phonons' mean energy is 25 meV, and so the Huang–Rhys factor is 12. That makes the band 0.20 eV wide at half its height in the cold, and 0.30 eV at 300 K. The two states' parabolas cross 0.98 eV up, which is the classical barrier to capture without light. Any error in HSE06's gap passes into these energies. Stiff modes rule the phonons' mean energy, so the Huang–Rhys factor is a lower bound. The hole is taken from its band's edge, though by this method it first traps itself in this crystal, by 0.31 eV, which would lower the zero-phonon line by as much. In our tests in GaN, this method's emission peaks were 0.15 to 0.9 eV too low.", "These numbers aren't settled, and are only for information. With the Fermi level at the valence-band top, the formation energy came out at 3.97 eV at a charge of −1.", "With the Fermi level less than 0.08 eV above the valence-band top its energy is below zero, so it would form until it had pushed the Fermi level back."]}, "run_times": {"this_property": ["Our DFT code, r²SCAN single point, 2 runs (10 atoms): 8 s (3×3×3 k-mesh) and 13 s (5×5×5 k-mesh) on 4 vCPUs (AMD EPYC).", "Our DFT code, r²SCAN single point with band energies, 2 runs (10 atoms, 3×3×3 k-mesh): 11 s (bands at 24 k-points) and 18 s (bands at 55 k-points) on 4 vCPUs (AMD EPYC).", "Our DFT code, HSE06 single point with band energies (10 atoms, 4×4×4 k-mesh, bands at 2 k-points): 2.2 min on 16 vCPUs (Intel Xeon).", "Our DFT code, r²SCAN single point with band energies (10 atoms, 4×4×4 k-mesh, bands at 4 k-points): 17 s on 4 vCPUs (Intel Xeon).", "Our DFT code, r²SCAN DFPT Γ-point phonons, permittivity and Born charges with their ground state (10 atoms, 96 k-points, further k-points of its own for the field's response): 70 s on 16 vCPUs (Intel Xeon).", "pydefect, finite-size charge corrections, 9 runs: 2 to 3 s each on 4 vCPUs (AMD EPYC), summing to 23 s.", "Its runs, timed or not, include those on the perfect crystal, and any on an element, but not those behind its hull of competing phases."]}}